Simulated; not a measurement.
{"material": "amorphous Sc₀.₉Al₀.₁O₁.₅ on GaN", "family": "amorphous insulators on GaN and silicon carbide", "design": {"channel": "GaN", "host": "Sc", "guest": "Al", "share": 0.1, "nitrogen": 0}, "what": "one cell of amorphous Sc₀.₉Al₀.₁O₁.₅", "formula": "Al4Sc38O63", "method": "Quenched from the melt with the learned potential PET-MAD, which also gave the vibrations, and relaxed with its cell in r²SCAN (our DFT code). The gap with vibrations is from one snapshot, so its difference from the gap at rest is noisy. A gap is at Γ. It passes over one filled level for every 20 anions, and up to as many empty ones that are spread over fewer than ten atoms. Our DFT code is version 0.2.0, and VASP is version 6.6.1, in our patched build r10. PET-MAD gives forces in two ways, as the gradient of its energy and by a quicker direct prediction, which needn't agree with it. This cell was quenched with the gradient, and the glasses in the method's own check against measurements with the direct forces. The optical permittivity is from r²SCAN in VASP.", "check_against_measurements": {"summary": "Barriers for holes were compared with 18 photoemission values from three groups, mostly of simple oxides on GaN. A change of insulator within one group's values was 0.63 eV off, against 1.03 eV for predicting no change, but among the metal oxides alone it was hardly better than predicting no change. Barriers for electrons failed the same check (1.6 eV off, no better than no change), and oxynitrides, the interface's own dipole and the other properties are unchecked.", "properties": {"barrier for holes": {"bar": "missed, with an error in a change of 0.63 eV, where 0.5 was allowed and predicting no change gives 1.03", "least_change_taken_as_resolved": "0.65 eV"}}, "failed": {"barrier for electrons": "an error in a change of 1.63 eV, against a bar of 0.50 and 1.60 for predicting no change"}}, "known_limit": "Against 12 measured cases on GaN and SiC, ten of this method's conduction edges were within about 0.8 eV, as often high as low. MgO's was about 3 eV too low, and that of an oxide of Al and Ti 1.5 eV too high. So a change in the barrier for electrons between insulators was no better than predicting none.", "caveats": ["By our own rule, a cell is partly crystallised if its cations' strongest Bragg peak is over half a perfect crystal's. Glassy ones have 0.15 to 0.4 of it, and some lie between.", "The hybrid's gaps of these glasses can miss those of real films by about 2 eV either way. Silica's is 9.9 eV against a measured 8.9 (Afanas'ev and Stesmans, 2000), and MgO's barriers on GaN are 2.3 eV for holes and 0.1 for electrons, against a measured 1.2 and 2.8 (Supardan and colleagues, 2019)."], "quench_ps": 14.1, "partly_crystallised": false, "density_g_cm3": 3.6, "optical_permittivity_zz": 3.974, "gap_ev": {"r2scan": 4.47, "hse06": 5.663, "dielectric_dependent_pbe0": 6.438, "dielectric_dependent_pbe0_with_vibrations": 5.844}, "cations": {"Al": {"anions_around": 4.0, "median_bond_angstrom": 1.771}, "Sc": {"anions_around": 5.763, "median_bond_angstrom": 2.101}}, "largest_force_left_ev_angstrom": 0.041, "structure_from_learned_potential": {"lattice_angstrom": [[10.948, 0.0, 0.0], [0.0, 10.948, 0.0], [0.0, 0.0, 10.948]], "sites_fractional": [["O", 0.5766, 0.1947, 0.7388], ["Sc", 0.7144, 0.0311, 0.3348], ["O", 0.7866, 0.8816, 0.2574], ["O", 0.6732, 0.394, 0.3116], ["O", 0.9176, 0.3855, 0.3783], ["O", 0.5874, 0.3288, 0.0716], ["Sc", 0.4719, 0.006, 0.4693], ["Sc", 0.3145, 0.4672, 0.5187], ["Sc", 0.4188, 0.5631, 0.769], ["Sc", 0.9019, 0.7455, 0.2982], ["Sc", 0.0467, 0.2828, 0.6095], ["Sc", 0.6264, 0.5538, 0.4127], ["Sc", 0.761, 0.3021, 0.4553], ["O", 0.1143, 0.3588, 0.7874], ["O", 0.3901, 0.1609, 0.2083], ["O", 0.6874, 0.1217, 0.9397], ["Sc", 0.2197, 0.8818, 0.266], ["O", 0.5814, 0.6572, 0.723], ["O", 0.0702, 0.7937, 0.9558], ["Sc", 0.0668, 0.1895, 0.8763], ["O", 0.8347, 0.8827, 0.9472], ["O", 0.9997, 0.572, 0.9341], ["Sc", 0.5096, 0.0261, 0.1252], ["Al", 0.2305, 0.4136, 0.2108], ["O", 0.2571, 0.7169, 0.1561], ["O", 0.8221, 0.0494, 0.747], ["O", 0.2945, 0.7658, 0.4001], ["O", 0.8167, 0.7547, 0.6755], ["O", 0.3926, 0.4235, 0.1979], ["Sc", 0.0921, 0.6529, 0.0869], ["Sc", 0.7694, 0.2146, 0.0735], ["Sc", 0.3555, 0.6265, 0.2946], ["O", 0.573, 0.8546, 0.0625], ["Sc", 0.4417, 0.9907, 0.7841], ["O", 0.8511, 0.1378, 0.3951], ["O", 0.1826, 0.4906, 0.0818], ["O", 0.1197, 0.4544, 0.5631], ["O", 0.2043, 0.2497, 0.9861], ["Sc", 0.3987, 0.7776, 0.0491], ["O", 0.4152, 0.4103, 0.9143], ["Sc", 0.5266, 0.2551, 0.9079], ["O", 0.5842, 0.1848, 0.4449], ["Sc", 0.4738, 0.2503, 0.595], ["Sc", 0.4997, 0.4905, 0.0645], ["O", 0.3403, 0.9367, 0.1325], ["Sc", 0.2503, 0.0973, 0.0703], ["O", 0.3249, 0.6333, 0.6211], ["Al", 0.9575, 0.7748, 0.5946], ["O", 0.3582, 0.8511, 0.8774], ["O", 0.6942, 0.3946, 0.8296], ["Al", 0.331, 0.7794, 0.5579], ["O", 0.2377, 0.5934, 0.8394], ["O", 0.7482, 0.6338, 0.2595], ["Sc", 0.0783, 0.533, 0.7346], ["O", 0.9996, 0.9251, 0.5507], ["O", 0.103, 0.172, 0.4672], ["O", 0.543, 0.9446, 0.3053], ["O", 0.4518, 0.5399, 0.4233], ["O", 0.6454, 0.1396, 0.1983], ["O", 0.0463, 0.7192, 0.7177], ["Sc", 0.1987, 0.78, 0.817], ["O", 0.4091, 0.4076, 0.6648], ["O", 0.3805, 0.093, 0.6307], ["O", 0.9024, 0.494, 0.7266], ["O", 0.7067, 0.9696, 0.5185], ["O", 0.6141, 0.9062, 0.7993], ["Sc", 0.8314, 0.4741, 0.2343], ["Sc", 0.5232, 0.2809, 0.2618], ["Sc", 0.1725, 0.0241, 0.579], ["Sc", 0.6481, 0.8112, 0.6036], ["O", 0.145, 0.2878, 0.2491], ["O", 0.9669, 0.6827, 0.4625], ["Sc", 0.8655, 0.0492, 0.5722], ["Sc", 0.2591, 0.1744, 0.3494], ["O", 0.2924, 0.0038, 0.4195], ["Sc", 0.8643, 0.4482, 0.9166], ["O", 0.1054, 0.0349, 0.97], ["Sc", 0.623, 0.7409, 0.8963], ["O", 0.8399, 0.3848, 0.0871], ["O", 0.8617, 0.2446, 0.6092], ["O", 0.1409, 0.0522, 0.2287], ["Sc", 0.9141, 0.7283, 0.8612], ["Sc", 0.7631, 0.2283, 0.7695], ["O", 0.6369, 0.7318, 0.4413], ["Sc", 0.6274, 0.7822, 0.2468], ["O", 0.6911, 0.4499, 0.5507], ["O", 0.4676, 0.8655, 0.5851], ["O", 0.8969, 0.2588, 0.8964], ["O", 0.3595, 0.295, 0.4426], ["O", 0.5005, 0.6547, 0.1863], ["O", 0.2141, 0.5109, 0.3421], ["Sc", 0.0026, 0.1737, 0.2855], ["O", 0.2345, 0.8695, 0.6546], ["O", 0.9065, 0.11, 0.1393], ["O", 0.0392, 0.8237, 0.2005], ["Sc", 0.0421, 0.5212, 0.4067], ["Sc", 0.2311, 0.4161, 0.9252], ["Al", 0.7398, 0.986, 0.8662], ["O", 0.4817, 0.6378, 0.9452], ["O", 0.9851, 0.5857, 0.2321], ["O", 0.0906, 0.1302, 0.7031], ["Sc", 0.9822, 0.9453, 0.0653], ["O", 0.4293, 0.0972, 0.9479], ["O", 0.762, 0.6254, 0.9029], ["Sc", 0.7258, 0.5351, 0.7106]]}, "structure_after_r2scan": {"lattice_angstrom": [[10.903, 0.103, 0.132], [0.103, 11.032, -0.219], [0.132, -0.219, 10.837]], "sites_fractional": [["O", 0.5717, 0.2134, 0.7407], ["Sc", 0.7158, 0.031, 0.3285], ["O", 0.7891, 0.8777, 0.2502], ["O", 0.6723, 0.3913, 0.3078], ["O", 0.9193, 0.3759, 0.3709], ["O", 0.5843, 0.3177, 0.0712], ["Sc", 0.4729, 0.0055, 0.4714], ["Sc", 0.3114, 0.469, 0.5184], ["Sc", 0.4205, 0.5658, 0.7726], ["Sc", 0.9033, 0.7427, 0.3009], ["Sc", 0.0373, 0.2892, 0.6186], ["Sc", 0.624, 0.5571, 0.4096], ["Sc", 0.7579, 0.3031, 0.4534], ["O", 0.1091, 0.3609, 0.7953], ["O", 0.3885, 0.1589, 0.2048], ["O", 0.6808, 0.1239, 0.9346], ["Sc", 0.2162, 0.8825, 0.269], ["O", 0.5818, 0.6601, 0.7172], ["O", 0.073, 0.7953, 0.9604], ["Sc", 0.0659, 0.1886, 0.8815], ["O", 0.8387, 0.8954, 0.9445], ["O", 0.9983, 0.5779, 0.9325], ["Sc", 0.5082, 0.0174, 0.1275], ["Al", 0.2339, 0.4125, 0.2118], ["O", 0.2576, 0.7133, 0.1601], ["O", 0.8182, 0.0504, 0.7394], ["O", 0.2917, 0.7705, 0.408], ["O", 0.8209, 0.7609, 0.6766], ["O", 0.3953, 0.4248, 0.1996], ["Sc", 0.0944, 0.6508, 0.0856], ["Sc", 0.7653, 0.2189, 0.069], ["Sc", 0.3534, 0.6273, 0.2982], ["O", 0.5735, 0.8467, 0.0622], ["Sc", 0.4265, 0.9683, 0.7743], ["O", 0.8501, 0.1357, 0.3927], ["O", 0.1815, 0.4854, 0.0851], ["O", 0.1209, 0.4508, 0.5635], ["O", 0.2129, 0.2443, 0.9826], ["Sc", 0.4005, 0.7672, 0.0534], ["O", 0.4194, 0.4039, 0.9165], ["Sc", 0.5103, 0.2355, 0.9156], ["O", 0.5847, 0.1857, 0.4463], ["Sc", 0.4679, 0.252, 0.5975], ["Sc", 0.5071, 0.4839, 0.0632], ["O", 0.3389, 0.9307, 0.1345], ["Sc", 0.2513, 0.0919, 0.067], ["O", 0.3133, 0.6436, 0.6353], ["Al", 0.9634, 0.7766, 0.5961], ["O", 0.3695, 0.8278, 0.8763], ["O", 0.7072, 0.4077, 0.8217], ["Al", 0.3316, 0.7817, 0.5649], ["O", 0.2388, 0.5907, 0.8535], ["O", 0.7502, 0.6313, 0.2599], ["Sc", 0.0857, 0.5353, 0.7387], ["O", 0.0067, 0.9225, 0.5487], ["O", 0.0987, 0.1743, 0.47], ["O", 0.544, 0.9443, 0.3036], ["O", 0.4485, 0.5485, 0.4302], ["O", 0.643, 0.134, 0.1946], ["O", 0.0523, 0.7212, 0.7168], ["Sc", 0.2028, 0.7747, 0.8191], ["O", 0.3992, 0.4128, 0.6658], ["O", 0.3802, 0.0961, 0.6306], ["O", 0.9134, 0.4921, 0.7157], ["O", 0.7085, 0.9692, 0.513], ["O", 0.6122, 0.9077, 0.7959], ["Sc", 0.8339, 0.4722, 0.2336], ["Sc", 0.5203, 0.2786, 0.2634], ["Sc", 0.1721, 0.0277, 0.5793], ["Sc", 0.6532, 0.8156, 0.6032], ["O", 0.1492, 0.2898, 0.2519], ["O", 0.9659, 0.6793, 0.464], ["Sc", 0.8674, 0.0504, 0.565], ["Sc", 0.257, 0.1751, 0.3506], ["O", 0.2929, 0.0069, 0.4185], ["Sc", 0.868, 0.4497, 0.9093], ["O", 0.1062, 0.034, 0.9683], ["Sc", 0.619, 0.7431, 0.8907], ["O", 0.8251, 0.3938, 0.0783], ["O", 0.8545, 0.2458, 0.608], ["O", 0.1371, 0.0521, 0.2286], ["Sc", 0.9159, 0.7361, 0.8633], ["Sc", 0.7557, 0.2306, 0.7699], ["O", 0.6357, 0.7354, 0.4388], ["Sc", 0.6301, 0.7791, 0.2448], ["O", 0.6974, 0.4602, 0.5431], ["O", 0.468, 0.8681, 0.5897], ["O", 0.8928, 0.2571, 0.8953], ["O", 0.3616, 0.2979, 0.4381], ["O", 0.5022, 0.6518, 0.1899], ["O", 0.2139, 0.5134, 0.3457], ["Sc", 0.0012, 0.1821, 0.2881], ["O", 0.2457, 0.8858, 0.6719], ["O", 0.9061, 0.1194, 0.1382], ["O", 0.0392, 0.8224, 0.2042], ["Sc", 0.0399, 0.5152, 0.4082], ["Sc", 0.2354, 0.4106, 0.9251], ["Al", 0.7389, 0.9876, 0.8599], ["O", 0.4908, 0.6274, 0.9465], ["O", 0.9874, 0.5821, 0.2334], ["O", 0.0848, 0.1355, 0.704], ["Sc", 0.9837, 0.948, 0.0707], ["O", 0.4212, 0.0778, 0.9451], ["O", 0.7653, 0.6356, 0.8949], ["Sc", 0.7357, 0.5421, 0.7061]]}, "run_times": ["r²SCAN and HSE06 on the channel's crystal in our DFT code (4 atoms): 11 s on 16 vCPUs (Intel Xeon).", "melt and quench of the insulator on the channel with PET-MAD, 10 runs (292 atoms): 810 to 1,954 s each on 16 vCPUs (AMD EPYC, Intel Xeon).", "r²SCAN relaxation of the stack in our DFT code, 10 runs (382 atoms): 311 to 629 s each on 16 vCPUs (AMD EPYC, Intel Xeon).", "melt, quench and vibrations of the glass with PET-MAD, on its energy's gradient, 6 runs (105 atoms): 2,249 to 2,988 s each on 4 vCPUs (Intel Xeon).", "r²SCAN relaxation of the glass in our DFT code, 6 runs (105 atoms): 82 to 464 s each on 16 vCPUs (AMD EPYC, Intel Xeon).", "levels of the glass in our DFT code, once with HSE06 and twice with dielectric-dependent PBE0, 6 runs (105 atoms): 220 to 344 s each on 16 vCPUs (AMD EPYC)."]}